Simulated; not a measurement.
{"formula": "SnGe(PO4)2", "space_group": "C2/m", "property": "electronic permittivity and Born charges", "method": {"name": "HSE06 perturbation theory, with the ions held, on the structure from r²SCAN", "program": "dft", "known_error": "In our tests of HSE06 on 19 crystals without moments, the electronic permittivity was typically 2% from the measured one, and at worst 35% too low."}, "notes": ["The indices and the reflectance, at normal incidence, hold well below the gap and above the vibrations, and the polarisability is by Clausius and Mossotti's relation. A single permittivity is a mean over directions, and the single index and the reflectance follow from the mean electronic permittivity. The principal indices are listed lowest first, and the birefringence is their spread.", "Tensors have x along a and y in the plane of a and b, and a Born tensor is that of the atom at its site's listed position, with a row for each direction of the field. An element's sites are numbered in the structure's order.", "The values leave out spin–orbit coupling.", "The remaining notes are on the crystal's structure and ground state.", "The gap in r²SCAN is typically 20 to 30% too narrow, by our tests."], "caution": "Some of these results are doubtful; see the notes after them.", "values": {"electronic_permittivity": 3.3, "refractive_index": 1.82, "principal_refractive_indices": [1.796, 1.804, 1.85], "birefringence": 0.054, "reflectance_below_the_gap": 0.084, "electronic_polarisability_Å3_per_formula_unit": 15.2, "electronic_permittivity_tensor": [[3.25, 0, -0.07], [0, 3.25, 0], [-0.07, 0, 3.4]], "born_charges_e": [{"site": "Sn", "mean": 3.58, "tensor": [[3.59, 0, -0.24], [0, 3.0, 0], [-0.68, 0, 4.16]]}, {"site": "Ge", "mean": 4.46, "tensor": [[4.42, 0, -0.65], [0, 4.23, 0], [0.5, 0, 4.74]]}, {"site": "P", "mean": 3.82, "tensor": [[3.6, 0, 0.18], [0, 4.26, 0], [-0.02, 0, 3.59]]}, {"site": "O1", "mean": -1.8, "tensor": [[-2.41, 0, -0.87], [0, -1.15, 0], [-0.84, 0, -1.84]]}, {"site": "O2", "mean": -1.91, "tensor": [[-2.24, 0, 0.63], [0, -1.49, 0], [0.68, 0, -2.0]]}, {"site": "O3", "mean": -2.07, "tensor": [[-1.48, -0.87, 0.25], [-0.84, -2.62, 0.11], [0.14, 0.18, -2.1]]}]}, "structure": {"cell": {"a": 7.846, "b": 5.111, "c": 7.329, "beta": 93.12}, "sites": [["Sn", "2a", 0, 0, 0], ["Ge", "2c", 0, 0, 0.5], ["P", "4i", 0.3641, 0, 0.707], ["O", "4i", 0.231, 0, 0.5475], ["O", "4i", 0.301, 0, 0.8976], ["O", "8j", 0.0214, 0.2528, 0.3136]], "relaxed_in": "r²SCAN", "starting_structure": "a calculated one from the Open Quantum Materials Database"}, "ground_state": {"method": "r²SCAN", "program": "dft", "energy_above_hull_meV_per_atom": 37, "magnetic_order": "none"}, "notes_on_the_results": {"notes": ["The structure's stability wasn't tested in HSE06. In r²SCAN a vibration at Γ is imaginary, at 79i cm⁻¹."]}, "run_times": {"this_property": ["HSE06 single point (12 atoms, 18 k-points): 7 s on 16 vCPUs (AMD EPYC).", "HSE06 DFPT permittivity and Born charges with their ground state (12 atoms, 18 k-points, further k-points of its own for the field's response): 44 s on 16 vCPUs (AMD EPYC).", "Together these used 14 vCPU-minutes."]}}